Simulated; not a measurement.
{"formula": "SrTiPt2Zn", "space_group": "I-4m2", "property": "optical response and colour of a metal", "method": {"name": "r²SCAN", "program": "dft", "known_error": "In our tests on 21 metals, its reflectance near 633 nm missed the measured one by 4 percentage points in the median, but by 19 to 28 in copper, TiN and AuAl₂, and in an earlier test by 38 in VN."}, "notes": ["The spectrum is that of independent particles, without local fields or spin–orbit coupling. The free electrons' damping isn't calculated, but taken as 0.1 eV. The transitions between bands are smeared by 0.1 eV, and their lifetimes, which would smooth peaks and dips, are left out.", "A reflectance is a flat surface's at normal incidence, and the colour is that of its mirror reflection in daylight. They and ε are means over polarisations. The film is free-standing and has that mean ε, and the sunlight is AM1.5G. The sphere is far smaller than the wavelength, and a value for a range is a mean over photon energy. The dip is the lowest clear local minimum from 390 to 750 nm, and its place is only rough.", "The lowest plasmon is taken as the first energy at which ε₁ rises through zero with an ε₂ under 2, or under 5 if that zero is sharp. The strongest peak of energy loss can lie far higher. Over 8 eV ε₁ often grazes zero, so the plasmon can be many eV wide, and another zero could have counted. Its energy hasn't been tested against measurement."], "values": {"unscreened_plasma_energy_of_free_electrons_eV": 2.89, "least_unscreened_plasma_energy_over_polarisations_eV": 2.38, "polarisation_of_plasmon_and_onset": "across c", "lowest_plasmon_eV": 10.42, "interband_onset_eV": null, "reflectance_percent": {"450 nm": 52, "550 nm": 42, "633 nm": 49, "650 nm": 50}, "permittivity_at_633_nm": {"ε1": 1.7, "ε2": 17}, "dip_in_reflectance": {"wavelength_nm": 540, "reflectance_percent": 41}, "interband_ε2": {"0.5 eV": 60, "0.75 eV": 36, "1 eV": 28, "1.25 eV": 13, "1.5 eV": 16, "2 eV": 16, "3 eV": 15, "5 eV": 7.4}, "colour_CIELAB": {"L*": 72, "a*": 6, "b*": -7, "C*": 9}, "sunlight_absorbed_by_an_opaque_piece_percent": 49, "daylight_through_a_10_nm_film_percent": 30, "width_of_hyperbolic_range_eV": 0.0, "absorption_of_a_small_sphere_in_water_um2_per_um3": {"400 to 700 nm": 14, "700 to 1350 nm": 6.6}, "mean_interband_ε2_from_800_to_2500_nm": 28}, "structure": {"cell": {"a": 4.178, "c": 11.523}, "sites": [["Sr", "2a", 0, 0, 0], ["Ti", "2c", 0, 0.5, 0.25], ["Pt", "4e", 0, 0, 0.3822], ["Zn", "2d", 0, 0.5, 0.75]], "relaxed_in": "r²SCAN", "starting_structure": "a calculated one from the Alexandria database"}, "ground_state": {"method": "r²SCAN", "program": "dft", "energy_above_hull_meV_per_atom": 69, "magnetic_order": "none"}, "notes_on_the_results": {"notes": ["The free electrons' plasma energy is 2.89 eV (3.1 across c and 2.4 along c). The plasmon is given for light polarised across c, where the crystal conducts best. That polarisation's ε₁ first rises through zero at 1.22 eV, but with an ε₂ of 12 that is too damped to count as a plasmon. The lowest zero that is sharp, or has little loss, is the plasmon at 10.42 eV.", "Up to 8 eV, the mean ε₂ of the transitions between bands has local peaks of 20 at 1.8 eV and 20 at 2.6 eV. For light polarised across c, the ε₂ of the transitions between bands is already over 1 at 0.3 eV, the lowest energy that is looked at, so no onset is given. A clear window, in which it stays under 1 just above the plasmon, is looked for only where the plasmon lies under 5 eV.", "At 633 nm, depending on the polarisation, it reflects 48% across c and 52% along c, a contrast of 4 points.", "Between 0.5 and 5 eV, a small sphere of it in water absorbs with its most prominent peak at 3.20 eV, where its cross-section for each volume is 30 μm² per μm³ and ε is −0.88 + 7.8i for the polarisation that absorbs most. By 5 eV that cross-section has risen further, to 72. The sphere's plasmon needs ε₁ near −3.5 and a small ε₂.", "From 3.25 eV to 4.38 eV, ε₁ is negative for one polarisation and positive for another, and that is the widest of several such stretches. But to count as hyperbolic it has to be larger in size than ε₂ in both, and no such range is 0.05 eV wide. Within that stretch it comes nearest at 3.76 eV, where ε is 4.3 + 9.3i across c and −9.0 + 8.1i along c."]}, "run_times": {"this_property": ["r²SCAN single point with independent-particle optics (5 atoms, 576 k-points, 86 bands, k·p interpolation between the k-points): 2.4 min on 4 vCPUs (Intel Xeon)."]}}